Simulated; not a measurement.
{"formula": "KI", "space_group": "Fm-3m", "property": "an insulator's onset of absorption, refractive index and limiting solar efficiency", "method": {"name": "an absorption spectrum, starting from the crystal as relaxed in r²SCAN+rVV10", "program": "dft", "settings": {"gap": "own", "wavelength": 589, "thickness": 500}, "run_in": "r²SCAN+rVV10", "by_quantity": ["optical gap: r²SCAN+rVV10 with independent particles and r²SCAN+rVV10's gap, where absorption reaches 1 per μm", "birefringence: r²SCAN+rVV10 with independent particles and r²SCAN+rVV10's gap, at 589 nm; in size", "birefringence: r²SCAN+rVV10 with independent particles and r²SCAN+rVV10's gap, at long wavelengths; in size", "electronic permittivity: r²SCAN+rVV10 with independent particles and r²SCAN+rVV10's gap", "refractive index: r²SCAN+rVV10 with independent particles and r²SCAN+rVV10's gap, at 589 nm", "refractive index: r²SCAN+rVV10 with independent particles and r²SCAN+rVV10's gap, at long wavelengths"], "in_general": "Direct transitions are summed as independent particles, usually on r²SCAN's bands, and all are moved by one shift, to the chosen method's least direct gap. Excitons, local fields, phonons and spin–orbit coupling are left out. Abbe numbers are typically a quarter too high, and absorption near the edge is often only half the measured. The DFT code gives the shifted dielectric function and the gap's transitions, from few k-points, since it interpolates by k·p theory. Our own scripts work out the absorption, indices, Kane energy and a film's limiting efficiency under NREL's ASTM G173 spectrum."}, "structure": {"cell": {"a": 7.006}, "sites": [["K", "4a", 0, 0, 0], ["I", "4b", 0.5, 0.5, 0.5]], "relaxed_in": "r²SCAN+rVV10", "starting_structure": "a measured one from the Crystallography Open Database"}, "values": {"photon_energy_at_which_absorption_reaches_1_per_μm_in_eV": 4.59, "height_of_the_onset_of_absorption_above_the_band_gap_in_eV": 0.02, "Kane_energy_of_the_transition_across_the_least_direct_gap_in_eV": 8.8, "spread_of_the_onset_of_absorption_between_polarisations_in_eV": 0, "absorption_coefficient_at_589_nm_in_per_μm": 0, "limiting_solar_efficiency_of_a_film_500_nm_thick_in_%": 0, "refractive_index_at_589_nm": 1.8, "refractive_index_at_589_nm_if_that_lies_below_the_direct_gap": 1.8, "long-wave_refractive_index_by_independent_particles": 1.75, "electronic_permittivity_by_independent_particles": 3.08, "birefringence_at_589_nm": 0, "birefringence_at_589_nm_if_that_lies_below_the_direct_gap": 0, "long-wave_birefringence_by_independent_particles": 0, "Abbe_number": 23.5}, "notes_on_the_results": {"notes": ["Optical spectrum by independent particles, in the DFT code with r²SCAN+rVV10, without excitons, local fields, phonons or spin–orbit coupling. The least direct gap is the same as in r²SCAN+rVV10, 4.58 eV. That is also its band gap.", "The transition across r²SCAN+rVV10's least direct gap, at Γ, is allowed: its Kane energy 2|p|²/m is 8.80 eV, as a mean over polarisations. That is summed over the 3 transitions within about 0.03 eV of the lowest.", "Averaged over polarisations, absorption reaches 1 per μm (10⁴ cm⁻¹) at 4.59 eV, which is 0.02 eV above the band gap of 4.58 eV, and 10 per μm at 5.49 eV. At 589 nm (2.10 eV) there is none.", "Up to 12 eV, the mean ε₂ has peaks of 6.2 at 6.4 eV, 6.3 at 8.5 eV and 1.4 at 11.8 eV.", "With the ions held, the mean permittivity is 3.08 in the static limit, for a long-wave index of 1.75. At 589 nm the refractive index is 1.80. The index rises by 0.0340 from 656 to 486 nm, for an Abbe number of 23.5.", "So wide a gap takes little sunlight: a film 500 nm thick would have a limiting efficiency of 0.0%."]}, "run_times": {"this_calculation": ["r²SCAN+rVV10 single point with independent-particle optics, 2 runs (2 atoms, 6×6×6 k-mesh): 5 s (1 k-point for the optics, 9 empty bands) and 28 s (16 empty bands) on 4 vCPUs (Intel Xeon)."]}}